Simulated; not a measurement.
{"formula": "Tl2PuSnS4", "space_group": "P2/m", "property": "orbital make-up of the electronic states", "method": {"name": "r²SCAN+rVV10, with Löwdin's projections of the states", "program": "our DFT code", "known_error": "In our tests on 61 crystals, our DFT code and VASP agreed within 0.05 eV on a centre and 1 point on a share nine times in ten, but another choice of orbitals often changes a share by 10 to 60% of itself, and typically moves a centre by 0.1 eV, or by 0.3 for an early metal's d and 0.7 for a metal's p."}, "notes": ["Our DFT code projects the states on free atoms' orbitals, made orthogonal by Löwdin's method, and our own script averages over energy, so counts and shares are approximate.", "A shell's centre is the mean energy of the middle 80% of its filled states, over all its element's atoms, and its marks are the means around their 10% and 90% points. Its count includes its share of the bonds, so a formally empty shell has one too.", "In reality the 5f states of Pu are much changed by spin–orbit coupling and by correlation, which are left out, so their figures are only a rough guide.", "Densities of states are of both spins, and are converged to about 5%, except beside narrow peaks and in dips. Those at the Fermi level are averaged over about 0.1 eV, so beside a steep edge they take in its tail.", "The rest of the states lies in shells that aren't named, such as most elements' outer s, or in no orbital, as between the atoms. Most metals' empty p shells aren't projected on, so their neighbours' counts and shares take in part of that weight.", "The d shell of Pu is wide enough to take in part of the neighbours' states, so its weight in the filled states and at the Fermi level can be too high.", "These states are calculated without spin–orbit coupling, which would split Sn 5p and Tl 6p.", "The remaining notes are on the crystal's structure and ground state.", "A partly filled 5f shell has several states in r²SCAN, and a calculation can end in one that is up to 0.1 eV per atom above the lowest, with another gap and another ranking of the magnetic orders.", "r²SCAN puts the filled 5f levels of plutonium too high and the empty ones too low, which can close a gap.", "r²SCAN+rVV10 can give a metal moments that are too large, or that the real one lacks, and can choose the wrong order."], "caution": "The crystal's structure or ground state is in some doubt; see the notes after the results.", "values": {"filled_shells": {"Tl 6s": {"electrons_per_atom": 1.9, "centre_eV": -4.92, "lower_mark_eV": -6.6, "upper_mark_eV": -1.6}, "Tl 6p": {"electrons_per_atom": 0.9, "centre_eV": null, "lower_mark_eV": null, "upper_mark_eV": -1.7}, "Pu 6d": {"electrons_per_atom": 2.3, "centre_eV": null, "lower_mark_eV": null, "upper_mark_eV": -1.5}, "Pu 5f": {"electrons_per_atom": 5.1, "centre_eV": -1.75, "lower_mark_eV": -2.9, "upper_mark_eV": -0.7}, "Sn 5s": {"electrons_per_atom": 1.8, "centre_eV": -5.38, "lower_mark_eV": -9.3, "upper_mark_eV": -0.4}, "Sn 5p": {"electrons_per_atom": 1.6, "centre_eV": null, "lower_mark_eV": null, "upper_mark_eV": -2.5}, "S 3p": {"electrons_per_atom": 4.5, "centre_eV": -3.03, "lower_mark_eV": -5.3, "upper_mark_eV": -1.5}}, "states_at_the_fermi_level_per_eV_per_atom": null, "mean_states_per_eV_per_atom_in_ranges_from_the_fermi_level": {"−1.5 to 0 eV": 0.41, "−0.3 to 0 eV": 0.19, "0 to 0.3 eV": 0.82, "0 to 1.5 eV": 0.28}, "shares_at_the_fermi_level_percent": {"Pu 5f": 71, "S 3p": 18, "Sn 5s": 4, "Tl 6p": 2, "Pu 6d": 2, "Tl 6s": 1, "the rest": 2}, "states_at_the_fermi_level_per_eV_per_atom_of_its_element": null}, "structure": {"cell": {"a": 7.138, "b": 4.053, "c": 7.618, "beta": 107.59}, "sites": [["Tl", "1a", 0, 0, 0], ["Tl", "1e", 0.5, 0.5, 0], ["Pu", "1f", 0, 0.5, 0.5], ["Sn", "1g", 0.5, 0, 0.5], ["S", "2m", 0.2264, 0, 0.6998], ["S", "2n", 0.2523, 0.5, 0.2978]], "relaxed_in": "r²SCAN+rVV10", "starting_structure": "a calculated one from the Alexandria database"}, "ground_state": {"method": "r²SCAN+rVV10", "program": "our DFT code", "energy_above_hull_meV_per_atom": 44, "magnetic_order": "antiferromagnetic"}, "notes_on_the_results": {"notes": ["Part of Tl 6p lies far down, among the s bands, which pull its lower mark down to −12.9 eV, and can pull its centre too, which comes out at −5.00 eV, so neither is given as a value.", "Part of Pu 6d lies far down, among the s bands, which pull its lower mark down to −13.1 eV, and can pull its centre too, which comes out at −5.56 eV, so neither is given as a value.", "Part of Sn 5p lies far down, among the s bands, which pull its lower mark down to −12.9 eV, and can pull its centre too, which comes out at −5.03 eV, so neither is given as a value.", "Energies are from the Fermi level, and states are counted down to −12 eV, or −17 for Tl 6s, Tl 6p, Pu 6d, Sn 5s, Sn 5p and S 3p. A shell may have gaps between its marks, so its centre is a mean and needn't be a level. Weight in a distant band can pull a mark far out, and the centre too.", "No value is given for the states at the Fermi level, since the states vary too steeply with energy there for an average to describe them.", "Within 1.5 eV of the Fermi level the density of states, per eV and atom and averaged over about 0.1 eV, is highest (1.15) at the lower end of that range. Unaveraged, it is under 0.002, as in a gap or a very light band, from about +0.48 to +1.08 eV.", "The remaining notes are on the crystal's structure and ground state.", "The ground state's moments on plutonium are the spins alone, without the orbital moments that spin–orbit coupling brings. The real moments on plutonium, and their order, may be quite different, or they may vanish.", "Against the structure on which the magnetic orders were first compared, the lowest one's relaxation strains the crystal by up to 1.7% and shifts atoms by up to 0.06 Å."]}, "run_times": {"this_property": ["Our DFT code, r²SCAN+rVV10 single point with density of states (16 atoms, 5×5×5 k-mesh, 900-point k-mesh for the density of states, spin-polarised): 96 s on 16 vCPUs (AMD EPYC)."]}}